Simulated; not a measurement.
{"series": "The step along [1-12] on Cu(110)", "what_changes": "the terraces' width", "about": "These values are gathered from the members' own records, and the series may have further members that aren't given here. A pair of members is compared in the methods that have both. The methods disagree on it if two put it in opposite orders, each by more than any stated margin, and it's otherwise too close to tell if one is within that margin. Signs are counted likewise. A percentage is null where the mean size is within the margin. Agreement between methods doesn't show that they're right.", "quantities": [{"quantity": "the step's energy, in meV/Å", "methods_and_checks": ["Single points in VASP on PBEsol's structures, each stretched to the method's own bulk lattice, at 0 K and with no reconstruction. The slabs are about 18 Å thick, with 0.3 eV of smearing. The method missed our check against 13 measured step energies: r²SCAN+rVV10 was within 20% on Cu, Ag, Pt and Pb, but far off on TiN(111) and Nb(110). Its dipoles were 28% and 76% under two measured ones."], "members": [{"member": "4.1 Å, on (5 3 -1)", "note": "The thinner slab moves PBEsol's dipole of 0.014 debye by 0.011, so the dipoles are only rough.", "r²SCAN+rVV10": 42.7, "PBEsol": 39.4, "RPBE": 27.9, "LDA": 42.7}, {"member": "6.2 Å, on (7 5 -1)", "note": "The thinner slab moves PBEsol's dipole of 0.025 debye by 0.017, so the dipoles are only rough.", "r²SCAN+rVV10": 42.8, "PBEsol": 39.7, "RPBE": 27.3, "LDA": 41.7}, {"member": "10.3 Å, on (11 9 -1)", "note": "The thinner slab moves PBEsol's dipole of 0.006 debye by 0.009, so the dipoles are only rough.", "r²SCAN+rVV10": 44.2, "PBEsol": 41.1, "RPBE": 29.2, "LDA": 43.3}, {"member": "12.4 Å, on (13 11 -1)", "note": "The thinner slab moves PBEsol's dipole of 0.028 debye by 0.033, so the dipoles are only rough.", "r²SCAN+rVV10": 43.4, "PBEsol": 39.6, "RPBE": 28.0, "LDA": 41.9}], "agreement": {"margin": 3.0, "all methods": {"on_each_member's_sign": {"agree": 4, "disagree": 0}, "on_each_pair's_order": {"agree": 0, "disagree": 0, "too_close_to_tell": 6}}, "PBEsol against r²SCAN+rVV10": {"on_each_member's_sign": {"agree": 4, "disagree": 0}, "on_each_pair's_order": {"agree": 0, "disagree": 0, "too_close_to_tell": 6}, "mean_difference": -3.32, "mean_absolute_difference_as_percent_of_the_mean_size": 7.7, "mean_absolute_difference_in_changes_between_members_as_percent_of_their_mean_size": null}, "RPBE against r²SCAN+rVV10": {"on_each_member's_sign": {"agree": 4, "disagree": 0}, "on_each_pair's_order": {"agree": 0, "disagree": 0, "too_close_to_tell": 6}, "mean_difference": -15.2, "mean_absolute_difference_as_percent_of_the_mean_size": 35.1, "mean_absolute_difference_in_changes_between_members_as_percent_of_their_mean_size": null}, "LDA against r²SCAN+rVV10": {"on_each_member's_sign": {"agree": 4, "disagree": 0}, "on_each_pair's_order": {"agree": 0, "disagree": 0, "too_close_to_tell": 6}, "mean_difference": -0.875, "mean_absolute_difference_as_percent_of_the_mean_size": 2.0, "mean_absolute_difference_in_changes_between_members_as_percent_of_their_mean_size": null}}}, {"quantity": "the step's dipole, in debye for each period", "methods_and_checks": ["Single points in VASP on PBEsol's structures, each stretched to the method's own bulk lattice, at 0 K and with no reconstruction. The slabs are about 18 Å thick, with 0.3 eV of smearing. The method missed our check against 13 measured step energies: r²SCAN+rVV10 was within 20% on Cu, Ag, Pt and Pb, but far off on TiN(111) and Nb(110). Its dipoles were 28% and 76% under two measured ones."], "members": [{"member": "4.1 Å, on (5 3 -1)", "note": "The thinner slab moves PBEsol's dipole of 0.014 debye by 0.011, so the dipoles are only rough.", "r²SCAN+rVV10": 0.013, "PBEsol": 0.014, "RPBE": 0.011, "LDA": 0.015}, {"member": "6.2 Å, on (7 5 -1)", "note": "The thinner slab moves PBEsol's dipole of 0.025 debye by 0.017, so the dipoles are only rough.", "r²SCAN+rVV10": 0.024, "PBEsol": 0.025, "RPBE": 0.021, "LDA": 0.024}, {"member": "10.3 Å, on (11 9 -1)", "note": "The thinner slab moves PBEsol's dipole of 0.006 debye by 0.009, so the dipoles are only rough.", "r²SCAN+rVV10": 0.003, "PBEsol": 0.006, "RPBE": 0.008, "LDA": 0.005}, {"member": "12.4 Å, on (13 11 -1)", "note": "The thinner slab moves PBEsol's dipole of 0.028 debye by 0.033, so the dipoles are only rough.", "r²SCAN+rVV10": 0.029, "PBEsol": 0.028, "RPBE": 0.027, "LDA": 0.029}], "agreement": {"margin": 0.02, "all methods": {"on_each_member's_sign": {"agree": 2, "disagree": 0, "too_close_to_tell": 2}, "on_each_pair's_order": {"agree": 0, "disagree": 0, "too_close_to_tell": 6}}, "PBEsol against r²SCAN+rVV10": {"on_each_member's_sign": {"agree": 2, "disagree": 0, "too_close_to_tell": 2}, "on_each_pair's_order": {"agree": 1, "disagree": 0, "too_close_to_tell": 5}, "mean_difference": 0.001, "mean_absolute_difference_as_percent_of_the_mean_size": null, "mean_absolute_difference_in_changes_between_members_as_percent_of_their_mean_size": null}, "RPBE against r²SCAN+rVV10": {"on_each_member's_sign": {"agree": 2, "disagree": 0, "too_close_to_tell": 2}, "on_each_pair's_order": {"agree": 0, "disagree": 0, "too_close_to_tell": 6}, "mean_difference": -0.0005, "mean_absolute_difference_as_percent_of_the_mean_size": null, "mean_absolute_difference_in_changes_between_members_as_percent_of_their_mean_size": null}, "LDA against r²SCAN+rVV10": {"on_each_member's_sign": {"agree": 2, "disagree": 0, "too_close_to_tell": 2}, "on_each_pair's_order": {"agree": 1, "disagree": 0, "too_close_to_tell": 5}, "mean_difference": 0.001, "mean_absolute_difference_as_percent_of_the_mean_size": null, "mean_absolute_difference_in_changes_between_members_as_percent_of_their_mean_size": null}}}]}